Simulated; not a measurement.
{"material": "amorphous Ti₀.₆Zr₀.₄O₂ on 3C-SiC", "family": "amorphous insulators on silicon, germanium and other cubic channels", "design": {"channel": "3C-SiC", "host": "Ti", "guest": "Zr", "share": 0.4, "nitrogen": 0}, "what": "one periodic stack of amorphous Ti₀.₆Zr₀.₄O₂ and 3C-SiC(001), with two interfaces", "formula": "Ti16Zr11C60O74Si70", "method": "A stack is periodic, with two abrupt interfaces on 3C-SiC(001), and has no native oxide, interlayer, hydrogen or fixed charge. Both of the channel's faces end in Si. The insulator has just enough extra anions to take the electrons of the faces' cut bonds. The insulator was melted and quenched between the faces by the learned potential PET-MAD, with every mass set to 25 u, under restraints that keep the channel whole, its back bonds free of anions, the anions apart and the film unpolarised. Then r²SCAN relaxed it for up to about eight steps at one k-point, with the channel's inner planes held, and lined up the two sides by the potentials at their atoms. The insulator's edges are medians over 6 cells of the glass alone, which PET-MAD quenched and r²SCAN relaxed. They are from PBE0 with 1/ε∞ of exact exchange, in one snapshot of PET-MAD's zero-point and 300 K vibrations. The channel's edges are HSE06's at r²SCAN's lattice, with the valence edge raised as spin–orbit coupling raises r²SCAN's. The code is our DFT code, but for the channel's lattice and spin–orbit shift and the glass's ε∞, which are VASP's.", "check_against_measurements": {"summary": "This method failed its check, against internal photoemission from one group on 12 channels and photoemission from seven groups on silicon. Between channels, a change in the insulator's conduction edge over the channel's valence edge was 0.68 eV off (root mean square), where 0.5 was allowed and predicting no change gives 0.70. A change of insulator was 0.69 eV off for electrons, against 0.64, and 0.87 for holes, against 0.92. Without silica, both were about twice as far off as predicting no change. Against internal photoemission, the conduction edges of insulators other than silica lay 0.5 eV too low on silicon, on average, and 0.5 eV too high on germanium. Barriers for holes were 0.7 eV too high on average, and Al₂O₃'s and HfO₂'s on silicon 0.9 to 2.3 eV too high. Nine of the alloy channels weren't compared, SiGe among them. The channel's gap, which the barrier for electrons subtracts, is unchecked, as are the density, the permittivity and the bonds.", "properties": {}}, "caveats": ["The potential feels no long-range field, and it sets where the ions near the interface end up, and so the interface's dipole. Melting eight pairs again in r²SCAN moved their mean barriers by up to 0.7 eV, and the standard errors leave that out.", "A stack has a gap if r²SCAN gives it over 0.3 eV at its one k-point. The others are averaged in, and the mean is unsound if they are the majority.", "By our own rule, a cell is partly crystallised if its cations' strongest Bragg peak is over half a perfect crystal's. Glassy ones have 0.15 to 0.4 of it, and some lie between.", "The hybrid's gaps of these glasses can miss those of real films by about 2 eV either way. Silica's is 9.9 eV against a measured 8.9 (Afanas'ev and Stesmans, 2000)."], "this_stack": {"electron_barrier_ev": 1.131, "hole_barrier_ev": 1.617, "r2scan_gap_at_one_k_point_ev": 2.28}, "mean_of_all_stacks": {"electron_barrier_ev": 1.123, "hole_barrier_ev": 1.625, "percent_with_a_gap": 100.0}, "partly_crystallised": false, "strongest_bragg_peak_of_the_cations": 0.307, "mean_atom_of_the_channel_faces": {"bonds_to_insulator_anions": 2.0, "bonds_to_insulator_cations": 0.0, "bonds_along_the_face": 0.0, "share_with_under_four_bonds": 0.0}, "largest_force_left_ev_angstrom": 0.064, "quench_ps": 13.8, "structure_from_learned_potential": {"lattice_angstrom": [[8.708, 4.354, 0.0], [-4.354, 8.708, 0.0], [0.0, 0.0, 28.875]], "sites_fractional": [["Si", 0.0165, 0.0068, 0.4487], ["Si", 0.3016, 0.1022, 0.4503], ["Si", 0.1626, 0.3846, 0.4553], ["Si", 0.5179, 0.5209, 0.4589], ["Si", 0.3694, 0.794, 0.455], ["Si", 0.7268, 0.9237, 0.4615], ["Si", 0.5906, 0.2029, 0.4495], ["Si", 0.8795, 0.2966, 0.4462], ["Si", 0.806, 0.6038, 0.4487], ["Si", 0.0869, 0.6953, 0.4491], ["C", 0.2435, 0.2517, 0.4154], ["C", 0.3469, 0.9477, 0.4151], ["C", 0.4479, 0.6547, 0.4175], ["C", 0.541, 0.3598, 0.4172], ["C", 0.6499, 0.0487, 0.4167], ["C", 0.7494, 0.7624, 0.4183], ["C", 0.8452, 0.4526, 0.4112], ["C", 0.948, 0.149, 0.412], ["C", 0.0505, 0.8504, 0.413], ["C", 0.1442, 0.5423, 0.4157], ["Si", 0.0986, 0.2002, 0.3758], ["Si", 0.2004, 0.8995, 0.3759], ["Si", 0.2995, 0.5966, 0.3786], ["Si", 0.3953, 0.3046, 0.3783], ["Si", 0.5002, 0.9961, 0.3782], ["Si", 0.5982, 0.7059, 0.3792], ["Si", 0.6933, 0.4018, 0.3766], ["Si", 0.7975, 0.0975, 0.3763], ["Si", 0.8979, 0.8032, 0.377], ["Si", 0.9979, 0.4983, 0.3756], ["C", 0.15, 0.05, 0.3393], ["C", 0.45, 0.15, 0.3393], ["C", 0.35, 0.45, 0.3393], ["C", 0.65, 0.55, 0.3393], ["C", 0.55, 0.85, 0.3393], ["C", 0.85, 0.95, 0.3393], ["C", 0.75, 0.25, 0.3393], ["C", 0.05, 0.35, 0.3393], ["C", 0.95, 0.65, 0.3393], ["C", 0.25, 0.75, 0.3393], ["Si", 0.0, 0.0, 0.3016], ["Si", 0.3, 0.1, 0.3016], ["Si", 0.2, 0.4, 0.3016], ["Si", 0.5, 0.5, 0.3016], ["Si", 0.4, 0.8, 0.3016], ["Si", 0.7, 0.9, 0.3016], ["Si", 0.6, 0.2, 0.3016], ["Si", 0.9, 0.3, 0.3016], ["Si", 0.8, 0.6, 0.3016], ["Si", 0.1, 0.7, 0.3016], ["C", 0.25, 0.25, 0.2639], ["C", 0.35, 0.95, 0.2639], ["C", 0.45, 0.65, 0.2639], ["C", 0.55, 0.35, 0.2639], ["C", 0.65, 0.05, 0.2639], ["C", 0.75, 0.75, 0.2639], ["C", 0.85, 0.45, 0.2639], ["C", 0.95, 0.15, 0.2639], ["C", 0.05, 0.85, 0.2639], ["C", 0.15, 0.55, 0.2639], ["Si", 0.1, 0.2, 0.2262], ["Si", 0.2, 0.9, 0.2262], ["Si", 0.3, 0.6, 0.2262], ["Si", 0.4, 0.3, 0.2262], ["Si", 0.5, 1.0, 0.2262], ["Si", 0.6, 0.7, 0.2262], ["Si", 0.7, 0.4, 0.2262], ["Si", 0.8, 0.1, 0.2262], ["Si", 0.9, 0.8, 0.2262], ["Si", 1.0, 0.5, 0.2262], ["C", 0.15, 0.05, 0.1885], ["C", 0.45, 0.15, 0.1885], ["C", 0.35, 0.45, 0.1885], ["C", 0.65, 0.55, 0.1885], ["C", 0.55, 0.85, 0.1885], ["C", 0.85, 0.95, 0.1885], ["C", 0.75, 0.25, 0.1885], ["C", 0.05, 0.35, 0.1885], ["C", 0.95, 0.65, 0.1885], ["C", 0.25, 0.75, 0.1885], ["Si", 0.0, 0.0, 0.1508], ["Si", 0.3, 0.1, 0.1508], ["Si", 0.2, 0.4, 0.1508], ["Si", 0.5, 0.5, 0.1508], ["Si", 0.4, 0.8, 0.1508], ["Si", 0.7, 0.9, 0.1508], ["Si", 0.6, 0.2, 0.1508], ["Si", 0.9, 0.3, 0.1508], ["Si", 0.8, 0.6, 0.1508], ["Si", 0.1, 0.7, 0.1508], ["C", 0.25, 0.25, 0.1131], ["C", 0.35, 0.95, 0.1131], ["C", 0.45, 0.65, 0.1131], ["C", 0.55, 0.35, 0.1131], ["C", 0.65, 0.05, 0.1131], ["C", 0.75, 0.75, 0.1131], ["C", 0.85, 0.45, 0.1131], ["C", 0.95, 0.15, 0.1131], ["C", 0.05, 0.85, 0.1131], ["C", 0.15, 0.55, 0.1131], ["Si", 0.1054, 0.1989, 0.0746], ["Si", 0.2007, 0.8989, 0.0765], ["Si", 0.2996, 0.6007, 0.0757], ["Si", 0.3943, 0.3014, 0.0738], ["Si", 0.4985, 0.0019, 0.0747], ["Si", 0.6046, 0.7016, 0.0744], ["Si", 0.7009, 0.4009, 0.0764], ["Si", 0.7985, 0.0985, 0.0757], ["Si", 0.8946, 0.7997, 0.0739], ["Si", 0.0013, 0.4989, 0.0748], ["C", 0.1512, 0.044, 0.0383], ["C", 0.4403, 0.1526, 0.0344], ["C", 0.348, 0.4546, 0.0355], ["C", 0.6554, 0.5488, 0.0368], ["C", 0.5542, 0.853, 0.0368], ["C", 0.8438, 0.95, 0.0351], ["C", 0.7488, 0.251, 0.04], ["C", 0.0598, 0.3483, 0.036], ["C", 0.9454, 0.6494, 0.0363], ["C", 0.2515, 0.7512, 0.0385], ["Si", 0.9999, 0.9995, 0.0011], ["Si", 0.2968, 0.0672, 0.996], ["Si", 0.1948, 0.4311, 0.9945], ["Si", 0.503, 0.5039, 0.0014], ["Si", 0.407, 0.7897, 0.0021], ["Si", 0.686, 0.9315, 0.9948], ["Si", 0.595, 0.2174, 0.0026], ["Si", 0.9062, 0.2834, 0.0039], ["Si", 0.811, 0.5677, 0.9964], ["Si", 0.0949, 0.7144, 0.0024], ["O", 0.8859, 0.1337, 0.8107], ["O", 0.6824, 0.8615, 0.9447], ["O", 0.3368, 0.3551, 0.8497], ["O", 0.1571, 0.5481, 0.7805], ["O", 0.4718, 0.51, 0.5997], ["O", 0.0479, 0.8555, 0.974], ["O", 0.4608, 0.6488, 0.9731], ["Ti", 0.9282, 0.6488, 0.5873], ["O", 0.2312, 0.3715, 0.6885], ["O", 0.3717, 0.8105, 0.6053], ["O", 0.0901, 0.6077, 0.5605], ["O", 0.3656, 0.9255, 0.9718], ["O", 0.7759, 0.6277, 0.9465], ["O", 0.2874, 0.0184, 0.7612], ["O", 0.9595, 0.6037, 0.6471], ["O", 0.9208, 0.4397, 0.8184], ["O", 0.665, 0.2147, 0.728], ["Ti", 0.5758, 0.3976, 0.7468], ["O", 0.7162, 0.7369, 0.8487], ["O", 0.4347, 0.5393, 0.5061], ["O", 0.7895, 0.5007, 0.5844], ["Zr", 0.9789, 0.0012, 0.6707], ["O", 0.6244, 0.0087, 0.6002], ["O", 0.2689, 0.0596, 0.8537], ["O", 0.9474, 0.1428, 0.9749], ["O", 0.5237, 0.4651, 0.686], ["O", 0.157, 0.0542, 0.4769], ["O", 0.438, 0.1875, 0.9089], ["O", 0.1672, 0.2602, 0.7753], ["O", 0.2345, 0.5742, 0.6388], ["Ti", 0.2472, 0.2305, 0.9011], ["O", 0.2726, 0.3394, 0.5927], ["O", 0.836, 0.1191, 0.6356], ["O", 0.3406, 0.766, 0.7996], ["O", 0.054, 0.0707, 0.7285], ["Ti", 0.8285, 0.2995, 0.5984], ["O", 0.0106, 0.0663, 0.5713], ["O", 0.4947, 0.9767, 0.6978], ["O", 0.2225, 0.7385, 0.4785], ["O", 0.86, 0.826, 0.579], ["Zr", 0.683, 0.1225, 0.7933], ["O", 0.7737, 0.3235, 0.895], ["Zr", 0.6303, 0.1118, 0.6656], ["O", 0.9773, 0.404, 0.7106], ["O", 0.3094, 0.071, 0.5632], ["O", 0.5266, 0.9792, 0.7992], ["O", 0.7909, 0.9348, 0.6998], ["O", 0.9524, 0.6931, 0.7428], ["Ti", 0.8085, 0.0062, 0.5654], ["O", 0.2387, 0.3679, 0.9452], ["O", 0.1403, 0.5799, 0.9733], ["O", 0.6743, 0.5556, 0.4785], ["Ti", 0.9023, 0.2894, 0.8526], ["O", 0.6332, 0.1159, 0.8611], ["O", 0.2351, 0.3894, 0.5045], ["O", 0.7369, 0.2536, 0.4725], ["O", 0.46, 0.5147, 0.7824], ["Ti", 0.4264, 0.8939, 0.7478], ["O", 0.6448, 0.0855, 0.9737], ["Zr", 0.527, 0.6808, 0.8206], ["O", 0.0152, 0.3329, 0.6133], ["O", 0.4115, 0.2864, 0.7518], ["Ti", 0.3775, 0.3863, 0.6477], ["O", 0.2137, 0.115, 0.9506], ["O", 0.8861, 0.9639, 0.4811], ["O", 0.5543, 0.3621, 0.972], ["Ti", 0.6567, 0.7098, 0.906], ["Ti", 0.07, 0.4536, 0.6588], ["O", 0.6817, 0.6775, 0.6545], ["Zr", 0.4604, 0.0024, 0.8698], ["O", 0.0104, 0.3404, 0.4769], ["Ti", 0.6338, 0.5151, 0.6293], ["Zr", 0.2577, 0.17, 0.7139], ["Zr", 0.1087, 0.0718, 0.8059], ["Ti", 0.935, 0.5105, 0.76], ["O", 0.4478, 0.1493, 0.4775], ["O", 0.9458, 0.65, 0.4775], ["O", 0.8664, 0.42, 0.976], ["Zr", 0.2858, 0.5173, 0.5554], ["O", 0.073, 0.2238, 0.868], ["O", 0.1652, 0.1123, 0.6497], ["O", 0.482, 0.8009, 0.8813], ["O", 0.0869, 0.8416, 0.6452], ["O", 0.7849, 0.1968, 0.5516], ["Ti", 0.1615, 0.1591, 0.5886], ["Zr", 0.4618, 0.9408, 0.5609], ["O", 0.5592, 0.5416, 0.878], ["O", 0.276, 0.7787, 0.7144], ["Zr", 0.7531, 0.7332, 0.7157], ["O", 0.6369, 0.3212, 0.809], ["O", 0.6695, 0.9475, 0.5152], ["Zr", 0.5739, 0.3309, 0.8794], ["O", 0.0789, 0.8669, 0.8027], ["O", 0.7422, 0.5223, 0.7452], ["Ti", 0.2925, 0.3975, 0.7918], ["O", 0.4473, 0.8388, 0.5007], ["Ti", 0.2495, 0.7588, 0.65], ["O", 0.6739, 0.3185, 0.6351], ["O", 0.4295, 0.2102, 0.6607], ["O", 0.5853, 0.7603, 0.7545], ["Ti", 0.1716, 0.7369, 0.7719]]}, "structure_after_r2scan": {"lattice_angstrom": [[8.708, 4.354, 0.0], [-4.354, 8.708, 0.0], [0.0, 0.0, 28.875]], "sites_fractional": [["Si", 0.0201, 0.006, 0.4488], ["Si", 0.3043, 0.1017, 0.4507], ["Si", 0.1676, 0.3807, 0.4566], ["Si", 0.5222, 0.5189, 0.4572], ["Si", 0.373, 0.7929, 0.4544], ["Si", 0.731, 0.916, 0.4586], ["Si", 0.5947, 0.2025, 0.4499], ["Si", 0.882, 0.2964, 0.4478], ["Si", 0.8092, 0.603, 0.4489], ["Si", 0.0906, 0.6949, 0.4493], ["C", 0.2455, 0.2503, 0.4154], ["C", 0.3489, 0.9475, 0.4154], ["C", 0.4499, 0.6533, 0.417], ["C", 0.5446, 0.3582, 0.4171], ["C", 0.6529, 0.0475, 0.4171], ["C", 0.7526, 0.7603, 0.4175], ["C", 0.8469, 0.4511, 0.412], ["C", 0.9493, 0.1487, 0.413], ["C", 0.0521, 0.8501, 0.413], ["C", 0.1472, 0.5408, 0.4167], ["Si", 0.0996, 0.2004, 0.3761], ["Si", 0.2018, 0.8996, 0.3761], ["Si", 0.3002, 0.5963, 0.3787], ["Si", 0.3967, 0.304, 0.3783], ["Si", 0.5012, 0.9964, 0.3783], ["Si", 0.5994, 0.7048, 0.3787], ["Si", 0.6956, 0.4018, 0.3767], ["Si", 0.7996, 0.098, 0.3765], ["Si", 0.9004, 0.8032, 0.3767], ["Si", 0.9997, 0.4975, 0.3764], ["C", 0.15, 0.05, 0.3393], ["C", 0.45, 0.15, 0.3393], ["C", 0.35, 0.45, 0.3393], ["C", 0.65, 0.55, 0.3393], ["C", 0.55, 0.85, 0.3393], ["C", 0.85, 0.95, 0.3393], ["C", 0.75, 0.25, 0.3393], ["C", 0.05, 0.35, 0.3393], ["C", 0.95, 0.65, 0.3393], ["C", 0.25, 0.75, 0.3393], ["Si", 0.0, 0.0, 0.3016], ["Si", 0.3, 0.1, 0.3016], ["Si", 0.2, 0.4, 0.3016], ["Si", 0.5, 0.5, 0.3016], ["Si", 0.4, 0.8, 0.3016], ["Si", 0.7, 0.9, 0.3016], ["Si", 0.6, 0.2, 0.3016], ["Si", 0.9, 0.3, 0.3016], ["Si", 0.8, 0.6, 0.3016], ["Si", 0.1, 0.7, 0.3016], ["C", 0.25, 0.25, 0.2639], ["C", 0.35, 0.95, 0.2639], ["C", 0.45, 0.65, 0.2639], ["C", 0.55, 0.35, 0.2639], ["C", 0.65, 0.05, 0.2639], ["C", 0.75, 0.75, 0.2639], ["C", 0.85, 0.45, 0.2639], ["C", 0.95, 0.15, 0.2639], ["C", 0.05, 0.85, 0.2639], ["C", 0.15, 0.55, 0.2639], ["Si", 0.1, 0.2, 0.2262], ["Si", 0.2, 0.9, 0.2262], ["Si", 0.3, 0.6, 0.2262], ["Si", 0.4, 0.3, 0.2262], ["Si", 0.5, 1.0, 0.2262], ["Si", 0.6, 0.7, 0.2262], ["Si", 0.7, 0.4, 0.2262], ["Si", 0.8, 0.1, 0.2262], ["Si", 0.9, 0.8, 0.2262], ["Si", 1.0, 0.5, 0.2262], ["C", 0.15, 0.05, 0.1885], ["C", 0.45, 0.15, 0.1885], ["C", 0.35, 0.45, 0.1885], ["C", 0.65, 0.55, 0.1885], ["C", 0.55, 0.85, 0.1885], ["C", 0.85, 0.95, 0.1885], ["C", 0.75, 0.25, 0.1885], ["C", 0.05, 0.35, 0.1885], ["C", 0.95, 0.65, 0.1885], ["C", 0.25, 0.75, 0.1885], ["Si", 0.0, 0.0, 0.1508], ["Si", 0.3, 0.1, 0.1508], ["Si", 0.2, 0.4, 0.1508], ["Si", 0.5, 0.5, 0.1508], ["Si", 0.4, 0.8, 0.1508], ["Si", 0.7, 0.9, 0.1508], ["Si", 0.6, 0.2, 0.1508], ["Si", 0.9, 0.3, 0.1508], ["Si", 0.8, 0.6, 0.1508], ["Si", 0.1, 0.7, 0.1508], ["C", 0.25, 0.25, 0.1131], ["C", 0.35, 0.95, 0.1131], ["C", 0.45, 0.65, 0.1131], ["C", 0.55, 0.35, 0.1131], ["C", 0.65, 0.05, 0.1131], ["C", 0.75, 0.75, 0.1131], ["C", 0.85, 0.45, 0.1131], ["C", 0.95, 0.15, 0.1131], ["C", 0.05, 0.85, 0.1131], ["C", 0.15, 0.55, 0.1131], ["Si", 0.1055, 0.1987, 0.0742], ["Si", 0.201, 0.8981, 0.0763], ["Si", 0.2997, 0.5995, 0.0756], ["Si", 0.395, 0.3002, 0.0741], ["Si", 0.4994, 0.0005, 0.0747], ["Si", 0.6046, 0.7012, 0.0748], ["Si", 0.7016, 0.4006, 0.0766], ["Si", 0.7983, 0.0977, 0.0751], ["Si", 0.8957, 0.7992, 0.0741], ["Si", 0.0031, 0.4979, 0.0749], ["C", 0.1522, 0.0436, 0.038], ["C", 0.4421, 0.1508, 0.035], ["C", 0.349, 0.4527, 0.0359], ["C", 0.656, 0.5492, 0.0376], ["C", 0.5544, 0.8511, 0.0368], ["C", 0.843, 0.9472, 0.0342], ["C", 0.7505, 0.2514, 0.0403], ["C", 0.0606, 0.3482, 0.0352], ["C", 0.9495, 0.6485, 0.0381], ["C", 0.2518, 0.7496, 0.0386], ["Si", 0.0001, 0.9984, 0.0014], ["Si", 0.3006, 0.0655, 0.9969], ["Si", 0.1989, 0.4288, 0.9938], ["Si", 0.5044, 0.5017, 0.0024], ["Si", 0.4074, 0.7869, 0.0026], ["Si", 0.6826, 0.9279, 0.9934], ["Si", 0.597, 0.2162, 0.0036], ["Si", 0.9056, 0.2863, 0.0033], ["Si", 0.8141, 0.5724, 0.9998], ["Si", 0.0959, 0.7119, 0.0026], ["O", 0.9205, 0.105, 0.8119], ["O", 0.6519, 0.8685, 0.9412], ["O", 0.376, 0.3418, 0.8496], ["O", 0.1999, 0.522, 0.7773], ["O", 0.5084, 0.4842, 0.5979], ["O", 0.0494, 0.8542, 0.9748], ["O", 0.4608, 0.6455, 0.9742], ["Ti", 0.9596, 0.6211, 0.5867], ["O", 0.2793, 0.3499, 0.6867], ["O", 0.4122, 0.7875, 0.6052], ["O", 0.1174, 0.5843, 0.5587], ["O", 0.3665, 0.9226, 0.9723], ["O", 0.7933, 0.6592, 0.9537], ["O", 0.3376, 0.9972, 0.761], ["O", 0.9987, 0.5761, 0.6468], ["O", 0.9619, 0.4136, 0.8166], ["O", 0.7031, 0.1858, 0.7293], ["Ti", 0.622, 0.3721, 0.746], ["O", 0.7483, 0.7325, 0.8525], ["O", 0.438, 0.5303, 0.5046], ["O", 0.8294, 0.4697, 0.5837], ["Zr", 0.0224, 0.9841, 0.6675], ["O", 0.6712, 0.9825, 0.5984], ["O", 0.3101, 0.038, 0.8546], ["O", 0.9505, 0.1436, 0.9756], ["O", 0.569, 0.4348, 0.6847], ["O", 0.159, 0.0543, 0.4777], ["O", 0.4666, 0.1789, 0.9106], ["O", 0.2093, 0.2365, 0.7759], ["O", 0.2696, 0.5508, 0.6347], ["Ti", 0.2789, 0.2279, 0.9019], ["O", 0.3171, 0.3082, 0.5925], ["O", 0.8788, 0.1262, 0.6466], ["O", 0.3825, 0.7344, 0.7942], ["O", 0.1017, 0.0429, 0.7279], ["Ti", 0.8686, 0.2668, 0.5986], ["O", 0.0403, 0.0331, 0.5812], ["O", 0.5501, 0.944, 0.6985], ["O", 0.2258, 0.7418, 0.478], ["O", 0.8895, 0.7961, 0.5745], ["Zr", 0.7171, 0.092, 0.7947], ["O", 0.8102, 0.302, 0.8942], ["Zr", 0.6739, 0.0866, 0.6659], ["O", 0.0257, 0.3739, 0.7088], ["O", 0.3405, 0.0468, 0.5631], ["O", 0.567, 0.9412, 0.8027], ["O", 0.8414, 0.9023, 0.6951], ["O", 0.9979, 0.6643, 0.7416], ["Ti", 0.8312, 0.9685, 0.5577], ["O", 0.252, 0.3687, 0.9443], ["O", 0.1406, 0.5769, 0.9735], ["O", 0.6761, 0.5576, 0.4784], ["Ti", 0.9373, 0.2646, 0.8514], ["O", 0.661, 0.0963, 0.8624], ["O", 0.2441, 0.3671, 0.5055], ["O", 0.7394, 0.2519, 0.475], ["O", 0.5093, 0.4903, 0.7822], ["Ti", 0.47, 0.8684, 0.7476], ["O", 0.6511, 0.0859, 0.9751], ["Zr", 0.5697, 0.6638, 0.8188], ["O", 0.059, 0.3103, 0.6098], ["O", 0.452, 0.2653, 0.752], ["Ti", 0.4254, 0.3505, 0.646], ["O", 0.228, 0.1179, 0.9503], ["O", 0.8904, 0.9594, 0.4819], ["O", 0.5576, 0.3606, 0.9736], ["Ti", 0.6729, 0.6995, 0.9067], ["Ti", 0.114, 0.4282, 0.6563], ["O", 0.7246, 0.6475, 0.6517], ["Zr", 0.4956, 0.9786, 0.8761], ["O", 0.0134, 0.3418, 0.478], ["Ti", 0.6714, 0.4865, 0.6262], ["Zr", 0.295, 0.1484, 0.7146], ["Zr", 0.1524, 0.0479, 0.8064], ["Ti", 0.9821, 0.4807, 0.7581], ["O", 0.4519, 0.1483, 0.4771], ["O", 0.9488, 0.6504, 0.4777], ["O", 0.86, 0.4249, 0.9765], ["Zr", 0.3106, 0.4894, 0.5563], ["O", 0.1104, 0.2053, 0.8667], ["O", 0.2093, 0.0933, 0.6498], ["O", 0.4995, 0.77, 0.878], ["O", 0.1244, 0.8171, 0.6424], ["O", 0.8315, 0.1628, 0.5513], ["Ti", 0.1935, 0.135, 0.5889], ["Zr", 0.4932, 0.9189, 0.5602], ["O", 0.6025, 0.5245, 0.8784], ["O", 0.3155, 0.7581, 0.7116], ["Zr", 0.7998, 0.7049, 0.7124], ["O", 0.6789, 0.2946, 0.8091], ["O", 0.6803, 0.9226, 0.5137], ["Zr", 0.6091, 0.3124, 0.8783], ["O", 0.126, 0.8433, 0.8013], ["O", 0.7888, 0.4915, 0.7431], ["Ti", 0.337, 0.3774, 0.7905], ["O", 0.4568, 0.8299, 0.4998], ["Ti", 0.2858, 0.7349, 0.648], ["O", 0.6986, 0.288, 0.6286], ["O", 0.4711, 0.1758, 0.6622], ["O", 0.6376, 0.7345, 0.7537], ["Ti", 0.2103, 0.7123, 0.7681]]}, "definitions": "The barrier for holes is the channel's valence edge less the insulator's, and that for electrons is the insulator's conduction edge less the channel's. By our own rule, the glass's valence edge passes over one filled level for every 20 anions, which in oxides usually puts it 0.2 to 0.7 eV under the highest, and with nitrogen can put it further. Its conduction edge passes over up to as many empty levels that are spread over fewer than ten atoms.", "run_times": ["r²SCAN and HSE06 on the channel's crystal in our DFT code (8 atoms): 9 s on 16 vCPUs (AMD EPYC).", "melt, quench and vibrations of the glass with PET-MAD, 6 runs (105 atoms): 2,243 to 2,755 s each on 4 vCPUs (AMD EPYC).", "r²SCAN relaxation of the glass in our DFT code, 6 runs (105 atoms): 144 to 437 s each on 16 vCPUs (AMD EPYC, Intel Xeon).", "levels of the glass in our DFT code, once with HSE06 and twice with dielectric-dependent PBE0, 6 runs (105 atoms): 324 to 544 s each on 16 vCPUs (AMD EPYC, Intel Xeon).", "melt and quench of the insulator on the channel with PET-MAD, 10 runs (231 atoms): 785 to 1,268 s each on 16 vCPUs (AMD EPYC, Intel Xeon).", "r²SCAN relaxation of the stack in our DFT code, 10 runs (231 atoms): 111 to 194 s each on 16 vCPUs (AMD EPYC, Intel Xeon)."]}